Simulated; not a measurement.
{"reaction": "Mo(OEt)4 → Mo(OH)(OEt)3 + C2H4", "what": "Loss of an alkene from OEt in tetraethoxomolybdenum, in the gas", "ligands": {"OEt": "ethoxo", "OH": "hydroxo"}, "about": "Each species is calculated as one uncharged molecule in vacuum, in its lowest form found, whatever its form in a real solid, liquid or vapour. Molecules are chosen to fill series, and some have never been made.", "series": ["Loss of an alkene from OEt in M(OEt)4, in the gas", "Loss of an alkene from X in MoX4, in the gas"], "method": {"program": "The DFT code, in Gaussian basis sets, with all electrons and scalar relativity (X2C).", "structures": "Shapes, conformers and spins were searched with the learned potential OrbMol-v2. The lowest few of each spin were then relaxed in PBE0-D3(BJ), which also gave the harmonic vibrations. That used x2c-TZVPPall on C and H, and the energies' basis on other atoms.", "energies": "Single points on those structures, each with a search for lower electronic states, in x2c-TZVPPall (quadruple zeta from K on) with added diffuse functions, and with no counterpoise correction. Open shells are unrestricted, and so is a singlet where that lowers it. Each species has the spin that is lowest in ωB97M-V, which is the main method. ωB97M(2) is a double hybrid. Its second-order term can fail badly for a partly filled d shell, above all in the first row.", "thermal_terms": "An ideal gas at 1 bar, of rigid rotors with PBE0-D3(BJ)'s unscaled harmonic vibrations. The entropy of modes under about 100 cm⁻¹ is damped by Grimme's formula. Only one conformer counts, so entropies and free energies of floppy molecules are rough. All the methods share these terms, and the spin–orbit shift.", "charges_and_bond_orders": "Intrinsic charges and spin populations come from the DFT code's own form of intrinsic atomic orbitals, and bond orders are Wiberg–Mayer indices in similar orbitals.", "spin_orbit_coupling": "Its shift is that of self-consistent two-component PBE0, in a triple-zeta basis with spin–orbit core potentials on heavy atoms. A light degenerate radical has its first-order lowering instead, and a free F, Cl or Br atom has its hydride's shift plus that lowering (an atom's from the DFT code's built-in PBE atom)."}, "check_against_measurements": "This kind of step is unchecked, as the check had no such case. On 16 measured enthalpies of reductive elimination (of H2, CH4, SiH4 or a halogen, mostly from groups 13 and 14), ωB97M-V is off by a mean of 11 kJ/mol (3.7%), and passes the marks that were set beforehand.", "check_of_the_search": "Of 139 random reactions that were searched again, with 2.5 times the effort and other random starts, 0 of 263 species and 2 of 32 saddles came out over 4 kJ/mol lower. The largest fall in a barrier was 41 kJ/mol (13%). The reaction enthalpies moved by a mean of 0.1 kJ/mol (0.04%). That leaves out 1 whose repeat hadn't ended.", "doubts": ["Some of these results are doubtful; see the notes after them."], "products_less_reactants": {"enthalpy_at_298_K_kJ_per_mol": {"ωB97M-V": 64.4, "PBE0-D3(BJ)": 77.9, "r²SCAN-D4": 69.8, "ωB97M(2)": 66.8}, "agreement": "The 4 values agree on its sign. They span 14 kJ/mol, or 21% of ωB97M-V's.", "its_parts_kJ_per_mol": {"ωB97M-V electronic energy": 76.4, "spin–orbit shift": 0.0, "PBE0-D3(BJ) zero-point energy": -16.0, "heating to 298 K": 4.0}, "PBE0-D3(BJ)_entropy_at_298_K_J_per_mol_K": 178, "ωB97M-V_Gibbs_energy_at_1_bar_kJ_per_mol": {"298 K": 11, "500 K": -25, "700 K": -62}, "D3(BJ)_dispersion's_part_of_PBE0's_value_kJ_per_mol": 15.4}, "barrier": {"path": "One step, in the reactant's spin, in which a hydrogen moves from the alkyl group's second carbon to the ligand's donor atom, whose bond to that group breaks. No other mechanism was searched, and one may be faster.", "search": "It's the lowest found in 48 tries with the learned potential OrbMol-v2, refined in PBE0-D3(BJ). It was followed downhill to both sides in PBE0-D3(BJ) too.", "check_against_measurements": "This kind of step is unchecked, as the check had no such case. A check on 9 measured activation energies (of β-hydride elimination from alkyls of B, Al and Ga, and of the decay of SiH4, Si2H6 and GeH4) missed its marks, as only 5 gave a saddle in PBE0. With ωB97M-V added for such saddles, 9 of the same cases give one, and ωB97M-V is off by a mean of 10 kJ/mol (6.3%), and most on Si2H6, whose saddle lies under its products. Its changes between like molecules are 83% off, and too few are clear for a verdict.", "from_the_separate_reactants_to_the_saddle_without_tunnelling": {"enthalpy_at_298_K_kJ_per_mol": {"ωB97M-V": 259.2, "PBE0-D3(BJ)": 251.1, "r²SCAN-D4": 234.7, "ωB97M(2)": 257.2}, "agreement": "The 4 values agree on its sign. They span 24 kJ/mol, or 9% of ωB97M-V's.", "its_parts_kJ_per_mol": {"ωB97M-V electronic energy": 280.6, "spin–orbit shift": 0.0, "PBE0-D3(BJ) zero-point energy": -22.8, "heating to 298 K": 1.4}, "PBE0-D3(BJ)_entropy_at_298_K_J_per_mol_K": 12, "ωB97M-V_Gibbs_energy_at_1_bar_kJ_per_mol": {"298 K": 256, "500 K": 254, "700 K": 252}, "D3(BJ)_dispersion's_part_of_PBE0's_value_kJ_per_mol": 0.8}, "saddle_in_PBE0-D3(BJ)": {"imaginary_wavenumber_cm⁻¹": 1757, "breaking": [{"bond": "C–H", "length_Å": 1.468, "order": 0.36}, {"bond": "O–C", "length_Å": 1.793, "order": 0.54}], "forming": [{"bond": "O–H", "length_Å": 1.193, "order": 0.45}], "moving_hydrogen's_intrinsic_charge_e": 0.33, "centre's_intrinsic_charge_e": 1.55, "atoms_Å": "Mo 0.000 0.000 0.000; C 3.777 1.865 -0.461; C 2.680 2.252 0.346; O 1.812 0.700 0.108; H 3.867 2.302 -1.449; H 4.705 1.594 0.026; H 2.844 0.732 -0.491; H 2.765 2.236 1.426; H 1.939 2.948 -0.032; C 2.249 -2.266 -1.893; C 1.799 -2.365 -0.454; O 0.525 -1.782 -0.267; H 3.209 -2.769 -2.027; H 2.370 -1.222 -2.188; H 1.519 -2.731 -2.557; H 1.717 -3.414 -0.151; H 2.526 -1.883 0.208; C -0.638 3.318 -1.780; C -0.143 1.973 -2.260; O -0.686 0.927 -1.481; H -0.239 4.120 -2.405; H -0.327 3.500 -0.749; H -1.727 3.361 -1.816; H -0.451 1.803 -3.296; H 0.951 1.933 -2.232; C 0.976 0.382 3.484; C -0.033 1.235 2.749; O -0.640 0.530 1.686; H 1.789 0.093 2.816; H 1.399 0.932 4.327; H 0.503 -0.523 3.867; H 0.442 2.147 2.370; H -0.836 1.545 3.425"}}, "rates": {"method": "Transition-state theory for this one path, with no tunnelling or recrossing. It's capped where the step or its reverse would outrun the collisions of hard spheres 5 Å across. It's the forward rate alone, in the high-pressure limit, so a small molecule at a reactor's pressure can be far slower, and a surface far faster. The rates aren't checked against measurements, and an error of 10 kJ/mol changes one 8-fold at 300 °C. The methods share their entropies, whose error can be tenfold too, and isn't in the spread.", "200 °C": {"log10_of_the_rate_per_s": {"ωB97M-V": -15.0, "PBE0-D3(BJ)": -14.1, "r²SCAN-D4": -12.3, "ωB97M(2)": -14.8}, "spread_across_methods_in_powers_of_ten": 2.7, "in_ωB97M-V": {"set_by": "the saddle", "ΔH_kJ_per_mol": 260, "log10_of_the_prefactor_of_exp(−ΔH/RT)_per_s": 13.7}}, "300 °C": {"log10_of_the_rate_per_s": {"ωB97M-V": -10.0, "PBE0-D3(BJ)": -9.2, "r²SCAN-D4": -7.7, "ωB97M(2)": -9.8}, "spread_across_methods_in_powers_of_ten": 2.2, "in_ωB97M-V": {"set_by": "the saddle", "ΔH_kJ_per_mol": 261, "log10_of_the_prefactor_of_exp(−ΔH/RT)_per_s": 13.8}}, "400 °C": {"log10_of_the_rate_per_s": {"ωB97M-V": -6.4, "PBE0-D3(BJ)": -5.8, "r²SCAN-D4": -4.5, "ωB97M(2)": -6.2}, "spread_across_methods_in_powers_of_ten": 1.9, "in_ωB97M-V": {"set_by": "the saddle", "ΔH_kJ_per_mol": 261, "log10_of_the_prefactor_of_exp(−ΔH/RT)_per_s": 13.9}}}, "species": [{"species": "Mo(OEt)4", "name": "tetraethoxomolybdenum", "formula": "C8H20MoO4", "spin": "triplet", "⟨S²⟩_in_ωB97M-V": 2.007, "spins_tried": ["singlet", "triplet"], "electronic_energies_of_other_low_spins_over_this_one_kJ_per_mol": {"broken-symmetry singlet (a mixture of spins, with ⟨S²⟩ = 0.17 in ωB97M-V)": {"ωB97M-V": 20.6, "PBE0-D3(BJ)": 28.7, "r²SCAN-D4": 28.6, "ωB97M(2)": 12.1}}, "starts_relaxed": {"by the learned potential": 122, "by DFT, until clearly higher": 5}, "in_PBE0-D3(BJ)": {"bonds_to_the_centre": [{"ligand": "OEt", "count": 1, "distances_Å": {"Mo–O": 1.939}, "bond_order": 0.84, "relaxed_force_constant_N_per_m": 318, "ligand's_intrinsic_charge_e": -0.43}, {"ligand": "OEt", "count": 3, "distances_Å": {"Mo–O": 1.881}, "bond_order": 0.9, "relaxed_force_constant_N_per_m": 367, "ligand's_intrinsic_charge_e": -0.38}], "angles_degrees": {"O–Mo–O": [92, 103, 104, 115, 118]}, "centre's_charge_e": {"intrinsic": 1.56, "Bader": 2.23}, "centre's_intrinsic_spin_population": 1.79, "dipole_moment_D": 1.83, "highest_filled_level_eV": -5.1, "orbital_gap_eV": 4.07, "zero_point_energy_kJ_per_mol": 737.0, "entropy_at_298_K_J_per_mol_K": 605, "strongest_harmonic_infrared_bands_[cm⁻¹,km/mol]": [[599, 186], [921, 196], [1089, 474], [1120, 219], [3128, 197]], "atoms_Å": "Mo 0.000 0.000 0.000; C 3.176 2.238 1.443; C 2.655 0.919 0.916; O 1.572 1.134 0.054; H 4.048 2.081 2.081; H 3.465 2.885 0.614; H 2.408 2.751 2.024; H 3.456 0.392 0.379; H 2.370 0.272 1.761; C 2.647 -1.738 -1.738; C 1.990 -2.218 -0.464; O 0.675 -1.723 -0.334; H 3.648 -2.165 -1.838; H 2.736 -0.649 -1.735; H 2.057 -2.034 -2.607; H 1.922 -3.311 -0.458; H 2.588 -1.928 0.408; C 0.379 1.523 -3.502; C -0.195 2.024 -2.198; O -0.731 0.958 -1.439; H 0.745 2.358 -4.104; H -0.378 0.987 -4.078; H 1.214 0.845 -3.317; H 0.575 2.538 -1.614; H -1.011 2.731 -2.385; C -0.771 2.538 2.488; C -0.411 1.098 2.771; O -0.768 0.252 1.699; H -1.839 2.633 2.289; H -0.520 3.171 3.342; H -0.222 2.904 1.617; H -0.944 0.736 3.656; H 0.662 1.008 2.981"}}, {"species": "Mo(OH)(OEt)3", "name": "triethoxo(hydroxo)molybdenum", "formula": "C6H16MoO4", "spin": "triplet", "⟨S²⟩_in_ωB97M-V": 2.007, "spins_tried": ["singlet", "triplet"], "electronic_energies_of_other_low_spins_over_this_one_kJ_per_mol": {"singlet": {"ωB97M-V": 9.9, "PBE0-D3(BJ)": 20.3, "r²SCAN-D4": 17.1, "ωB97M(2)": -0.8}}, "starts_relaxed": {"by the learned potential": 106, "by DFT, until clearly higher": 7}, "in_PBE0-D3(BJ)": {"bonds_to_the_centre": [{"ligand": "OH", "count": 1, "distances_Å": {"Mo–O": 1.935}, "bond_order": 0.9, "relaxed_force_constant_N_per_m": 325, "ligand's_intrinsic_charge_e": -0.43}, {"ligand": "OEt", "count": 2, "distances_Å": {"Mo–O": 1.877}, "bond_order": 0.91, "relaxed_force_constant_N_per_m": 371, "ligand's_intrinsic_charge_e": -0.37}, {"ligand": "OEt", "count": 1, "distances_Å": {"Mo–O": 1.899}, "bond_order": 0.86, "relaxed_force_constant_N_per_m": 349, "ligand's_intrinsic_charge_e": -0.39}], "angles_degrees": {"O–Mo–O": [90, 102, 103, 115, 119, 120]}, "centre's_charge_e": {"intrinsic": 1.56, "Bader": 2.23}, "centre's_intrinsic_spin_population": 1.8, "dipole_moment_D": 1.33, "highest_filled_level_eV": -5.19, "orbital_gap_eV": 4.1, "zero_point_energy_kJ_per_mol": 586.8, "entropy_at_298_K_J_per_mol_K": 564, "strongest_harmonic_infrared_bands_[cm⁻¹,km/mol]": [[610, 179], [619, 147], [823, 123], [1083, 342], [1122, 256]], "atoms_Å": "Mo 0.000 0.000 0.000; O 0.817 -1.163 -1.313; H 0.555 -2.081 -1.202; C -2.259 0.632 -3.001; C -0.990 1.278 -2.499; O -0.920 1.223 -1.086; H -2.276 -0.428 -2.739; H -2.325 0.715 -4.088; H -3.135 1.112 -2.563; H -0.114 0.783 -2.933; H -0.956 2.335 -2.785; C 3.203 1.442 -0.618; C 2.856 0.593 0.582; O 1.483 0.698 0.917; H 4.274 1.391 -0.824; H 2.934 2.485 -0.443; H 2.673 1.085 -1.504; H 3.105 -0.456 0.389; H 3.423 0.916 1.461; C -1.905 0.105 2.317; C -1.791 -1.334 1.849; O -0.925 -1.482 0.746; H -2.310 0.749 1.529; H -0.934 0.497 2.640; H -2.579 0.181 3.172; H -1.420 -1.964 2.665; H -2.778 -1.713 1.564"}}, {"species": "C2H4", "name": "ethylene", "formula": "C2H4", "smiles": "C=C", "spin": "singlet"}], "notes_on_the_results": {"doubts": ["In ωB97M-V the singlet of Mo(OH)(OEt)3 is only 10 kJ/mol higher, which is too little to be sure of its spin."]}, "run_times": ["search over shapes, conformers and spins, with the learned potential OrbMol-v2, 3 runs (6 to 33 atoms): 14 to 1,341 s each on 4 vCPUs (AMD EPYC).", "PBE0-D3(BJ) relaxations and vibrations, in the DFT code, 2 runs (27 to 33 atoms): 1,821 to 1,967 s each on 16 vCPUs (AMD EPYC).", "single points in four functionals, with PBE0's charges and bond orders, in the DFT code, 5 runs (27 to 33 atoms): 215 to 705 s each on 16 vCPUs (AMD EPYC).", "PBE0-D3(BJ) relaxations and vibrations, in the DFT code (6 atoms): 10 s on 4 vCPUs (AMD EPYC).", "single points in four functionals, with PBE0's charges and bond orders, in the DFT code (6 atoms): 17 s on 4 vCPUs (AMD EPYC).", "PBE0 single points without and with spin–orbit coupling, in the DFT code, 2 runs (33 atoms): 144 to 160 s each on 16 vCPUs (AMD EPYC).", "PBE0 single points without and with spin–orbit coupling, in the DFT code (27 atoms): 225 s on 8 vCPUs (AMD EPYC).", "PBE0 single points without and with spin–orbit coupling, in the DFT code (6 atoms): 3 s on 4 vCPUs (AMD EPYC).", "search for the saddle point, with the learned potential OrbMol-v2 (33 atoms): 1,941 s on 4 vCPUs (AMD EPYC).", "PBE0-D3(BJ) saddle search and vibrations, in the DFT code (33 atoms): 1,583 s on 16 vCPUs (AMD EPYC)."]}